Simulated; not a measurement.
{"formula": "NaTlCaF6", "space_group": "P4_2nm", "property": "refractive index and optical absorption", "method": {"name": "r²SCAN by independent particles, moved to HSE06's gap, without excitons, local fields, phonons or spin–orbit coupling", "program": "dft", "known_error": "In our tests on 54 crystals with direct gaps over 1.2 eV, it missed the refractive index measured below the gap by 3% on average, while Abbe numbers were about a quarter too high, and absorption near the edge was often only half the measured."}, "notes": ["If p, d or f levels of Tl form a band edge, spin–orbit coupling mixes them, which can brighten a weak or forbidden transition, though not one that parity forbids, and can shrink the spread between polarisations.", "The onsets rest on HSE06's gap, which is too narrow in such halides, and leave out excitons, which lower a real edge and so take back part of that error. In our tests on five, that gap lay from 1.5 eV under the measured edge of absorption to 0.3 above it.", "The remaining notes are on the crystal's structure and ground state.", "The gap of a halide in r²SCAN is typically 25 to 35% too narrow, by our tests."], "structure": {"cell": {"a": 5.136, "c": 10.554}, "sites": [["Na", "2a", 0, 0, 0], ["Tl", "2a", 0, 0, 0.3342], ["Ca", "2a", 0, 0, 0.6674], ["F", "4c", 0.1887, 0.1887, 0.4948], ["F", "4c", 0.192, 0.192, 0.1757], ["F", "4c", 0.2014, 0.2014, 0.83]], "relaxed_in": "r²SCAN", "starting_structure": "a calculated one from the Alexandria database"}, "values": {"refractive_index_at_long_wavelengths": 1.47, "electronic_permittivity": 2.17, "refractive_index_at_589_nm": 1.49, "refractive_index_at_589_nm_by_polarisation": {"across c": 1.47, "along c": 1.51}, "birefringence_at_long_wavelengths": 0.034, "birefringence_at_589_nm": 0.036, "abbe_number": 54, "onset_of_direct_absorption_at_1_per_μm_eV": 6.12, "onset_above_band_gap_eV": 0.41, "onset_of_direct_absorption_at_10_per_μm_eV": 6.45, "direct_absorption_at_589_nm_per_μm": 0, "efficiency_of_an_ideal_solar_cell_0.5_μm_thick_by_direct_absorption_percent": 0.0}, "ground_state": {"method": "r²SCAN", "program": "dft", "energy_above_hull_meV_per_atom": 40, "magnetic_order": "none"}, "notes_on_the_results": {"notes": ["Every transition is moved up by 1.32 eV, which makes the least direct gap 5.79 eV, as in HSE06. The band gap in HSE06 is 5.71 eV, and without phonons nothing is absorbed between the two.", "The transition across r²SCAN's least direct gap, at Γ, is forbidden or nearly so: its Kane energy 2|p|²/m is under 0.01 eV. The first transition at that point whose mean Kane energy is 1 eV or more lies 0.36 eV higher.", "Direct absorption that is under 1 per μm, but can still matter in a thick piece, begins at the least direct gap of 5.79 eV.", "Some polarisation reaches 1 per μm at 6.11 eV, and at 6.21 eV all of them do, a spread of 0.10 eV. By axis, it is first reached at 6.11 eV across c and 6.21 eV along c.", "Up to 13 eV, the mean ε₂, smoothed by 0.1 eV, has peaks of 1.4 at 7.1 eV, 1.6 at 7.5 eV, 2.5 at 8.6 eV and 2.1 at 12.2 eV.", "The remaining notes are on the crystal's structure and ground state.", "The crystal lies 40 meV per atom above another structure of this formula, one built by analogy with a form of NaCaLaF₆, in space group P3."]}, "run_times": {"this_property": ["HSE06 single point with band energies (18 atoms, 18 k-points, bands at 4 k-points): 21 s on 16 vCPUs (Intel Xeon).", "r²SCAN single point with independent-particle optics (18 atoms, 64 k-points, 142 bands, k·p interpolation between the k-points): 47 s on 4 vCPUs (Intel Xeon).", "r²SCAN single point with independent-particle optics (18 atoms, 64 k-points, 1 k-point for the optics, 43 empty bands): 34 s on 4 vCPUs (Intel Xeon).", "Together these used 11 vCPU-minutes."]}}